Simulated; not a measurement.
{"formula": "AuRhSnS3", "space_group": "Cmcm", "property": "optical response and colour of a metal", "method": {"name": "r²SCAN", "program": "dft", "known_error": "In our tests on 21 metals, its reflectance near 633 nm missed the measured one by 4 percentage points in the median, but by 19 to 28 in copper, TiN and AuAl₂, and in an earlier test by 38 in VN."}, "notes": ["The spectrum is that of independent particles, without local fields or spin–orbit coupling. The free electrons' damping isn't calculated, but taken as 0.1 eV. The transitions between bands are smeared by 0.1 eV, and their lifetimes, which would smooth peaks and dips, are left out.", "A reflectance is a flat surface's at normal incidence, and the colour is that of its mirror reflection in daylight. They and ε are means over polarisations. The film is free-standing and has that mean ε, and the sunlight is AM1.5G. The sphere is far smaller than the wavelength, and a value for a range is a mean over photon energy.", "The lowest plasmon is taken as the first energy at which ε₁ rises through zero with an ε₂ under 2, or under 5 if that zero is sharp. The strongest peak of energy loss can lie far higher. Over 8 eV ε₁ often grazes zero, so the plasmon can be many eV wide, and another zero could have counted. Its energy hasn't been tested against measurement."], "values": {"unscreened_plasma_energy_of_free_electrons_eV": 1.52, "least_unscreened_plasma_energy_over_polarisations_eV": 1.38, "polarisation_of_plasmon_and_onset": "along a", "lowest_plasmon_eV": 19.24, "interband_onset_eV": null, "reflectance_percent": {"450 nm": 37, "550 nm": 39, "633 nm": 43, "650 nm": 43}, "permittivity_at_633_nm": {"ε1": 8.7, "ε2": 14}, "interband_ε2": {"0.5 eV": 19, "0.75 eV": 11, "1 eV": 9.0, "1.25 eV": 11, "1.5 eV": 15, "2 eV": 14, "3 eV": 11, "5 eV": 7.3}, "colour_CIELAB": {"L*": 70, "a*": 2, "b*": 3, "C*": 4}, "sunlight_absorbed_by_an_opaque_piece_percent": 59, "daylight_through_a_10_nm_film_percent": 34, "width_of_hyperbolic_range_eV": 0.0, "absorption_of_a_small_sphere_in_water_um2_per_um3": {"400 to 700 nm": 13, "700 to 1350 nm": 4.2}, "mean_interband_ε2_from_800_to_2500_nm": 12}, "structure": {"cell": {"a": 3.596, "b": 14.917, "c": 9.133}, "sites": [["Au", "4c", 0, 0.3077, 0.25], ["Rh", "4a", 0, 0, 0], ["Sn", "4c", 0, 0.6686, 0.25], ["S", "4c", 0, 0.0435, 0.25], ["S", "8f", 0, 0.3953, 0.0249]], "relaxed_in": "r²SCAN", "starting_structure": "a calculated one from the Open Quantum Materials Database"}, "ground_state": {"method": "r²SCAN", "program": "dft", "energy_above_hull_meV_per_atom": 88, "magnetic_order": "none"}, "notes_on_the_results": {"notes": ["The free electrons' plasma energy is 1.52 eV (1.7 along a, 1.4 along b and 1.4 along c). The plasmon is given for light polarised along a, where the crystal conducts best. That polarisation's ε₁ first rises through zero at 0.20 eV, but with an ε₂ of 63 that is too damped to count as a plasmon. The lowest zero that is sharp, or has little loss, is the plasmon at 19.24 eV.", "Up to 8 eV, the mean ε₂ of the transitions between bands has a local peak of 16 at 1.6 eV. For light polarised along a, the ε₂ of the transitions between bands is already over 1 at 0.3 eV, the lowest energy that is looked at, so no onset is given. A clear window, in which it stays under 1 just above the plasmon, is looked for only where the plasmon lies under 5 eV.", "At 633 nm, depending on the polarisation, it reflects 44% along a, 41% along b and 44% along c, a contrast of 4 points by the unrounded values.", "The absorption of a small sphere of it in water has no strong, clear peak between 0.5 and 5 eV, but rises to 60 μm² per μm³ by 5 eV. The sphere's plasmon needs ε₁ near −3.5 and a small ε₂.", "From 5.32 eV to 7.70 eV, ε₁ is negative for one polarisation and positive for another, and that is the widest of several such stretches. But to count as hyperbolic it has to be larger in size than ε₂ in both, and no such range is 0.05 eV wide. Within that stretch it comes nearest at 5.84 eV, where ε is 1.4 + 5.9i along a, −1.7 + 7.3i along b and −0.45 + 6.5i along c."]}, "run_times": {"this_property": ["r²SCAN single point with independent-particle optics (12 atoms, 270 k-points, 150 bands, k·p interpolation between the k-points): 3.0 min on 4 vCPUs (AMD EPYC)."]}}